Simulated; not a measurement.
{"formula": "Cs2Rb3Br5", "space_group": "C2/m", "property": "self-trapping of a carrier as a small polaron", "of": {"carrier": "electron"}, "method": {"name": "r²SCAN+rVV10 supercell at one k-point, searched from several distortions in PBEsol, with the carrier's self-interaction avoided by taking its energy from an orbital of the distorted, neutral cell and its forces from a run with a twentieth of it", "program": "VASP 6.6.1, with our DFT code for the permittivities", "known_error": "In 34 cases in oxides and halides, of which only three were free holes, it agreed with measurement on whether a carrier traps itself."}, "notes": ["A starting distortion around a single atom was calculated for Rb, and for no other element.", "Only a few of the crystal's bonds and sites were distorted, so a trap elsewhere isn't ruled out.", "The remaining notes are on the crystal's structure and ground state.", "The gap of a halide in r²SCAN+rVV10 is typically 25 to 35% too narrow, by our tests."], "structure": {"cell": {"a": 17.857, "b": 4.737, "c": 12.73, "beta": 126.7}, "sites": [["Cs", "4i", 0.17, 0, 0.7689], ["Rb", "2a", 0, 0, 0], ["Rb", "4i", 0.3864, 0, 0.6265], ["Br", "2d", 0, 0.5, 0.5], ["Br", "4i", 0.2076, 0, 0.3034], ["Br", "4i", 0.4027, 0, 0.0834]], "relaxed_in": "r²SCAN+rVV10", "starting_structure": "a calculated one from the Alexandria database"}, "values": {"trapping_energy_eV": 0.0}, "ground_state": {"method": "r²SCAN+rVV10", "program": "our DFT code", "energy_above_hull_meV_per_atom": 54, "magnetic_order": "none"}, "notes_on_the_results": {"notes": ["The supercell has 50 atoms, and its images lie 12.7 Å apart. In that cell, at one mean-value k-point, away from Γ, VASP relaxed two starting distortions with PBEsol, in which none bound the electron, and then the likeliest of them with r²SCAN+rVV10. In r²SCAN+rVV10, at that k-point, the undistorted cell's lowest empty orbital is 61% on Rb, 32% on Br and 7% on Cs, counting only what lies within spheres about the atoms, which would miss much of it if it is s-like.", "No self-trapped electron was found. From the likeliest starting structure it spread too far to count as localised in both functionals, even when the forces that it exerts on the atoms were artificially increased. So the trapping energy is given as 0. A large polaron, wider than the cell, isn't ruled out."]}, "run_times": {"this_property": ["Our DFT code, r²SCAN single point, 2 runs (10 atoms): 9 s (24 k-points) and 19 s (108 k-points) on 4 vCPUs (Intel Xeon).", "Our DFT code, r²SCAN single point with band energies (10 atoms, 24 k-points, bands at 74 k-points): 11 s on 16 vCPUs (Intel Xeon).", "Our DFT code, r²SCAN single point with band energies (10 atoms, 24 k-points, bands at 5 k-points): 12 s on 4 vCPUs (Intel Xeon).", "Our DFT code, r²SCAN DFPT Γ-point phonons, permittivity and Born charges with their ground state (10 atoms, 24 k-points, further k-points of its own for the field's response): 27 s on 16 vCPUs (Intel Xeon)."]}}